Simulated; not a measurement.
{"formula": "V3O5F", "space_group": "P2/m", "property": "effective masses", "method": {"name": "r²SCAN+U without spin–orbit coupling or phonons, as the bare bands' conductivity masses, averaged over each edge's carriers at 300 K", "program": "The DFT code and BoltzTraP2 26.3.1"}, "notes": ["A carrier's mass is the harmonic mean over directions.", "The distance to the next band is the least at one k-point, among the states within 0.1 eV of the edge.", "A density-of-states mass is that of one band with both spins which would hold as many carriers.", "The moments are held in their order, which a real crystal may have lost at 300 K. Another order, even of nearly the same energy, can halve or double a heavy mass.", "These masses can depend strongly on the U, and with the same U two codes differed by a quarter in one of our tests. Real carriers in such a crystal may hop as small polarons, which are left out.", "Coordinates of k are in the reciprocal axes of the conventional cell.", "The remaining notes are on the crystal's structure and ground state.", "In our tests on oxides, the gap in r²SCAN with a U missed measured ones by 0.5 eV on average, and was about as often too wide as too narrow.", "r²SCAN+U can choose the wrong magnetic order, or give one to a crystal that really has none."], "caution": "Some of these results are doubtful; see the notes after them.", "structure": {"cell": {"a": 4.54, "b": 2.977, "c": 13.651, "beta": 92.82}, "sites": [["V", "1a", 0, 0, 0], ["V", "1h", 0.5, 0.5, 0.5], ["V", "2m", 0.0229, 0, 0.6576], ["V", "2n", 0.4668, 0.5, 0.8437], ["O", "2m", 0.2946, 0, 0.4308], ["O", "2m", 0.2982, 0, 0.7656], ["O", "2m", 0.3001, 0, 0.1059], ["O", "2n", 0.2006, 0.5, 0.6003], ["O", "2n", 0.2072, 0.5, 0.9339], ["F", "2n", 0.1932, 0.5, 0.2691]], "relaxed_in": "r²SCAN+U (U = 1 eV on V)", "starting_structure": "a calculated one from the Alexandria database"}, "values": {"electron_mass_mₑ": 3.5, "electron_masses_by_direction_mₑ": {"at 18° from the normal to the ab plane": 1.9, "along b": 3.3, "at 18° from a": 37}, "electron_density_of_states_mass_mₑ": 3.2, "effective_density_of_conduction_states_at_300_K_per_cm3": 1.4e+20, "conduction_bottom_at": "Γ", "distance_to_the_next_conduction_band_of_its_spin_eV": 0.1, "distance_to_the_conduction_bottom_of_the_other_spin_eV": 1.28, "hole_mass_mₑ": 4.3, "hole_masses_by_direction_mₑ": {"along b": 3.1, "at 17° from [101]": 3.4, "at 33° from a": 12}, "hole_density_of_states_mass_mₑ": 5.9, "effective_density_of_valence_states_at_300_K_per_cm3": 3.6e+20, "valence_top_at": "zone-boundary point k = (0, 0.5, 0.5)", "distance_to_the_next_valence_band_of_its_spin_eV": 0.02, "distance_to_the_valence_top_of_the_other_spin_eV": 1.65}, "ground_state": {"method": "r²SCAN+U", "program": "dft", "energy_above_hull_meV_per_atom": 0, "magnetic_order": "ferromagnetic"}, "notes_on_the_results": {"notes": ["HSE06 puts the conduction bottom at zone-boundary point k = (0.5, 0.5, −0.5), so the electrons' masses may differ from these.", "HSE06 puts the valence top near k = (0, 0.4, 0), so the holes' masses may differ from these.", "The gap of these bands, 0.37 eV, is well under HSE06's, 1.34, but HSE06 can overstate the gaps of such compounds, so either may be the nearer.", "The real crystal may be a metal, without these band edges."], "on_the_method": {"known_error": "We have no test on magnets or on bands as narrow as its electrons' and holes', whose masses depend strongly on the functional and the U, and whose real carriers often hop as small polarons."}}, "run_times": {"this_property": ["r²SCAN+U single point with band energies, 5 runs (18 atoms, 192 k-points, spin-polarised): from 17 s (bands at 83 k-points) to 30 s (bands at 320 k-points) on 16 vCPUs, summing to 2.1 min.", "BoltzTraP2, band interpolation and Boltzmann transport (18 atoms, 9 bands, 617 irreducible k-points): 8 s on 4 vCPUs (Intel Xeon).", "Together these used 35 vCPU-minutes."]}}